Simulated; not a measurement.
{"formula": "C16H18S2", "space_group": "P-1", "property": "band gap under pressure", "method": {"name": "r²SCAN+rVV10, from cells of slightly less and more volume with the shape and atoms relaxed, at 0 K", "program": "dft", "known_error": "In our tests of r²SCAN on nine mostly stiff crystals without moments, the gap's dE/d ln V was on average 1.0 eV from the measured one and its dE/dP 7 meV per GPa, though a soft crystal's error per GPa can be many times that."}, "notes": ["Its molecules, chains or layers are only weakly bound to one another, so the modulus, and any slope per GPa, is rough.", "The remaining notes are on the crystal's structure and ground state.", "In a crystal of molecules, the gap in r²SCAN+rVV10 was typically 35 to 45% narrower than by G₀W₀ in our tests."], "values": {"gap_slope_with_pressure_meV_per_GPa": -186, "gap_slope_with_log_volume_eV": 2.02, "least_direct_gap_slope_with_log_volume_eV": 2.03, "hydrostatic_bulk_modulus_GPa": 10.9}, "structure": {"cell": {"a": 5.48, "b": 7.585, "c": 16.123, "alpha": 95.15, "beta": 95.01, "gamma": 90.41}, "sites": [["C", "2i", 0.0219, 0.1834, 0.0788], ["C", "2i", 0.0549, 0.1258, 0.2482], ["C", "2i", 0.1317, 0.4994, 0.5196], ["C", "2i", 0.1446, 0.7844, 0.7873], ["C", "2i", 0.1452, 0.4337, 0.6064], ["C", "2i", 0.1601, 0.7554, 0.8713], ["C", "2i", 0.2205, 0.0947, 0.1141], ["C", "2i", 0.2388, 0.0653, 0.1984], ["C", "2i", 0.2561, 0.294, 0.7782], ["C", "2i", 0.261, 0.2524, 0.8606], ["C", "2i", 0.3495, 0.5985, 0.1074], ["C", "2i", 0.3628, 0.0439, 0.389], ["C", "2i", 0.3521, 0.5559, 0.1894], ["C", "2i", 0.371, 0.019, 0.4818], ["C", "2i", 0.4498, 0.3905, 0.7529], ["C", "2i", 0.4568, 0.3063, 0.9182], ["H", "2i", 0.009, 0.2049, 0.013], ["H", "2i", 0.0352, 0.5164, 0.6475], ["H", "2i", 0.0787, 0.2967, 0.6033], ["H", "2i", 0.1022, 0.2495, 0.7345], ["H", "2i", 0.1097, 0.1762, 0.8789], ["H", "2i", 0.2105, 0.6333, 0.524], ["H", "2i", 0.2419, 0.4159, 0.4788], ["H", "2i", 0.1961, 0.5539, 0.0631], ["H", "2i", 0.2027, 0.4786, 0.2082], ["H", "2i", 0.2871, 0.7361, 0.7488], ["H", "2i", 0.2476, 0.9097, 0.4912], ["H", "2i", 0.3139, 0.6821, 0.8968], ["H", "2i", 0.3635, 0.0454, 0.0762], ["H", "2i", 0.3035, 0.1372, 0.5161], ["H", "2i", 0.3942, -0.0062, 0.2239], ["H", "2i", 0.4223, 0.9233, 0.3547], ["H", "2i", 0.4578, 0.2749, 0.9825], ["H", "2i", 0.479, 0.1553, 0.3773], ["S", "2i", 0.0486, 0.0908, 0.3543], ["S", "2i", 0.4625, 0.4489, 0.6499]], "relaxed_in": "r²SCAN+rVV10", "starting_structure": "a measured one from the Crystallography Open Database"}, "ground_state": {"method": "r²SCAN+rVV10", "program": "dft", "energy_above_hull_meV_per_atom": 117, "band_gap_eV": 3.37, "magnetic_order": "none"}, "notes_on_the_results": {"notes": ["With 2% less and more volume (steps of 0.02 in ln V), and the shape and atoms relaxed, the pressure changes by +0.24 and −0.20 GPa, which is a bulk modulus of 10.9 GPa. Each 1% of volume changes a by 0.47%, b by 0.27% and c by 0.26%, and the angles too.", "The r²SCAN+rVV10 gap changes by −40 meV when squeezed and by +41 meV when stretched, so dE/d ln V is 2.02 eV and dE/dP is −185.7 meV per GPa.", "The gap stays direct, so the least direct gap has nearly the same slope.", "The remaining notes are on the crystal's structure and ground state.", "Its volume ends 8% smaller than in the measured structure from which it began. The calculation leaves out thermal and zero-point expansion."]}, "run_times": {"this_property": ["r²SCAN+rVV10 relaxation in a fixed cell, 11 runs (72 atoms, 60 k-points): from 31 s (1 step) to 2.3 min (8 steps) on 16 vCPUs (Intel Xeon), summing to 18 min.", "r²SCAN+rVV10 single point with band energies, 3 runs (72 atoms, 18 k-points, bands at 34 k-points): 22 to 26 s each on 16 vCPUs (Intel Xeon), summing to 70 s.", "Together these used 5.0 vCPU-hours."]}}